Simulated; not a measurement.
{"formula": "K4Ru(NO2)6", "space_group": "R-3", "property": "large polarons", "method": {"name": "r²SCAN, by Fröhlich's model and Feynman's solution of it, from the band masses, the Born charges and the vibrations at Γ", "program": "dft", "known_error": "In our tests on six simple semiconductors and halides, the electrons' coupling lay within 20% of the value that follows from measurements in five (listed by Devreese, arXiv:cond-mat/0004497) and was half of it in CuCl (whose measured phonon we took from memory), and holes, edges of d or f bands and compounds of Pb, Bi or Po weren't tested."}, "notes": ["Masses are in electron masses, at the polar phonons' energy from each band edge, and α is the Fröhlich coupling. The model leaves out short-range forces, which can trap a carrier whatever its α.", "Here k is in the reciprocal vectors of the cell that is given.", "The remaining notes are on the crystal's structure and ground state.", "The gap in r²SCAN is typically 20 to 30% too narrow, by our tests."], "caution": "Some of these results are doubtful; see the notes after them.", "structure": {"cell": {"a": 7.41, "c": 22.289}, "sites": [["K", "6c", 0, 0, 0.1908], ["K", "6c", 0, 0, 0.38], ["Ru", "3a", 0, 0, 0], ["N", "18f", 0.0764, 0.5436, 0.6123], ["O", "18f", 0.0272, 0.7623, 0.7139], ["O", "18f", 0.0218, 0.7501, 0.9028]], "relaxed_in": "r²SCAN", "starting_structure": "a measured one from the Crystallography Open Database"}, "values": {"electron_frohlich_coupling": 11.1, "electron_polaron_binding_meV": null, "electron_polaron_mass_m_e": null, "hole_frohlich_coupling": 24.0, "hole_polaron_binding_meV": null, "hole_polaron_mass_m_e": null, "mean_longitudinal_polar_phonon_meV": 28}, "ground_state": {"method": "r²SCAN", "program": "dft", "energy_above_hull_meV_per_atom": 97, "magnetic_order": "none"}, "notes_on_the_results": {"notes": ["ε∞ is 2.64 and ε₀ is 5.53, and 1/ε∞ − 1/ε₀, as a mean over directions, is 0.197. The longitudinal polar modes that screen most lie between 13 and 171 meV. One mean stands for them only roughly.", "Electrons, at the zone-boundary point k = (0, 0.5, 1): the conductivity mass is 4.9, and α uses ⟨√m⟩² = 5.4. Summed over the polar modes, α is 11.07, and with a mean phonon of 28 meV the length √(ħ/2mω) is 5.0 Å. The polaron is bound by 450 meV, and its mass is 1400. By direction and band, the masses run from about 2.9 to 9.6 or more, so one mass stands for them only roughly. The polaron's binding and mass count as no value, since so strongly coupled a carrier may well trap itself and hop, which a large polaron's model doesn't describe.", "Holes, at the zone-boundary point k = (0, 0, 1.5): the conductivity mass is 23, and α uses ⟨√m⟩² = 26, over 2 bands. Summed over the polar modes, α is 24.02, and with a mean phonon of 28 meV the length √(ħ/2mω) is 2.3 Å. The polaron is bound by 1820 meV, and its mass is 210000. The bands' mixing, which is left out, would make the polaron heavier. By direction and band, the masses run from about 7.6 to 92 or more, so one mass stands for them only roughly. The polaron's binding and mass count as no value, since so strongly coupled a carrier may well trap itself and hop, which a large polaron's model doesn't describe."]}, "run_times": {"this_property": ["r²SCAN DFPT Γ-point phonons, permittivity and Born charges with their ground state (23 atoms, 50 k-points, further k-points of its own for the field's response): 66 s on 16 vCPUs (AMD EPYC).", "r²SCAN single point with band energies, 2 runs (23 atoms, 25 k-points): 13 s (bands at 77 k-points) and 22 s (bands at 189 k-points) on 16 vCPUs (AMD EPYC).", "Together these used 27 vCPU-minutes."]}}